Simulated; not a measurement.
{"formula": "CrMn2SbN", "space_group": "P4/mmm", "property": "relaxed structure and formation energy", "method": {"name": "r²SCAN", "program": "dft", "known_error": "On magnetic metals in our tests, it missed measured formation enthalpies by 0.08 eV per atom and volumes by 2% on average. Its competing phases and elements may have used any of our builds. Put on one zero, their energies agreed within 0.13 meV per atom in nine of ten, but about one magnetic run in fifty ended in another state."}, "notes": ["A learned potential took the relaxation's first steps, and DFT finished it. No distortion of lower symmetry was looked for, except any that an order of spins or orbitals brings, so the crystal may be unstable against one.", "The values with spin–orbit coupling rest on a further run, with no atom moved and the spins started along c. All the others leave it out.", "The hull is built from a list of measured and predicted phases of these elements, in the same method. Most of those were relaxed by a learned potential and then loosely by DFT, which in a few left the potential's cell as it was.", "In our tests the cohesive energies of 22 transition metals missed by 0.4 eV per atom on average, and a compound carries its elements' errors in proportion.", "The states at the Fermi level are averaged over about 0.1 eV.", "Our list of phases has no other structure of this formula, so none was compared.", "r²SCAN can give a metal moments that are too large, or that the real one lacks, and can choose the wrong order.", "r²SCAN's large moments on Mn made several metals' volumes over 5% too large in our tests."], "caution": "Some of these results are doubtful; see the notes after them.", "structure": {"cell": {"a": 4.154, "c": 4.207}, "sites": [["Cr", "1a", 0, 0, 0], ["Mn", "2e", 0, 0.5, 0.5], ["Sb", "1c", 0.5, 0.5, 0], ["N", "1b", 0, 0, 0.5]], "relaxed_in": "r²SCAN", "before_relaxation": {"source": "a calculated one from the Alexandria database", "space_group": "P4/mmm", "cell": {"a": 3.98, "c": 4.074}, "sites": [["Cr", "1a", 0, 0, 0], ["Mn", "2e", 0, 0.5, 0.5], ["Sb", "1c", 0.5, 0.5, 0], ["N", "1b", 0, 0, 0.5]]}}, "values": {"formation_energy_eV_per_atom": -0.361, "energy_above_hull_meV_per_atom": 86, "cohesive_energy_eV_per_atom": 3.82, "band_gap_eV": 0.0, "states_at_fermi_level_per_eV_per_atom": 0.31, "unenhanced_sommerfeld_coefficient_mJ_per_K2_per_mol_of_atoms": 0.74, "density_g_per_cm3": 6.81, "volume_Å3_per_atom": 14.52, "magnetic_order": "antiferromagnetic", "kind_of_order_is_decided_in_this_method": true, "net_moment_μB_per_formula_unit": 0.0, "formation_energy_with_spin_orbit_eV_per_atom": -0.359, "band_gap_with_spin_orbit_eV": 0.0, "states_at_fermi_level_with_spin_orbit_per_eV_per_atom": 0.32, "dimensions_of_bonding": 3, "is_polar": false, "nearest_neighbours_Å": {"Mn–N": 2.08, "Cr–N": 2.1, "Cr–Sb": 2.94}, "neighbours": {"Cr": "2 N at 2.10 Å (180° apart), 4 Sb at 2.94 Å and 8 Mn at 2.96 Å", "Mn": "2 N at 2.08 Å (180° apart), 4 Mn at 2.94 Å, 4 Cr at 2.96 Å and 4 Sb at 2.96 Å", "Sb": "4 Cr at 2.94 Å and 8 Mn at 2.96 Å [cuboctahedron]", "N": "4 Mn at 2.08 Å and 2 Cr at 2.10 Å [NMn₄Cr₂ octahedron]"}, "lowest_mixture_of_other_formulas": [{"formula": "Mn2Sb", "space_group": "P4/nmm", "share_of_atoms": 0.6, "formation_energy_eV_per_atom": -0.169, "structure_is_from": "the Materials Project"}, {"formula": "CrN", "space_group": "Fm-3m", "share_of_atoms": 0.4, "formation_energy_eV_per_atom": -0.862, "structure_is_from": "the Materials Project"}], "energy_above_that_mixture_meV_per_atom": 86}, "notes_on_the_results": {"notes": ["The formation energy is relative to antiferromagnetic bcc Cr, antiferromagnetic δ-Mn (lower in r²SCAN than its usual form), rhombohedral Sb and N₂ molecules.", "In its magnetic order, a distortion shifts atoms by up to 0.09 Å, which is averaged out in the structure that is given."]}, "run_times": {"relaxation_and_ground_state": ["The learned potential PET-OMat, first guess at the structure, which DFT may not use (5 atoms): 9 s on 4 vCPUs (AMD EPYC).", "r²SCAN single point (5 atoms, 150 k-points, spin-polarised): 68 s on 4 vCPUs (AMD EPYC).", "r²SCAN relaxation, 2 runs (5 atoms, spin-polarised): 14 s (588 k-points, 4 steps) and 27 s (640 k-points, 8 steps) on 4 vCPUs (AMD EPYC).", "r²SCAN relaxation, 3 runs (spin-polarised): from 10 s (5 atoms, 1,152 k-points, 4 steps) to 20 s (10 atoms, 280 k-points, 8 steps) on 16 vCPUs (AMD EPYC), summing to 44 s.", "r²SCAN single point, 13 runs (spin-polarised): from 7 s (5 atoms, 588 k-points, light settings) to 29 s (10 atoms, 576 k-points) on 4 vCPUs (AMD EPYC), summing to 3.4 min.", "r²SCAN single point (10 atoms, 300 k-points, spin-polarised, light settings): 8 s on 16 vCPUs (AMD EPYC).", "r²SCAN single point with band energies (10 atoms, 576 k-points, bands at 160 k-points, spin-polarised): 22 s on 16 vCPUs (AMD EPYC).", "r²SCAN single point with density of states (10 atoms, 128 k-points, 1,024-point k-mesh for the density of states, spin-polarised): 16 s on 16 vCPUs (AMD EPYC).", "r²SCAN+SOC single point with density of states (10 atoms, 128 k-points, 1,024-point k-mesh for the density of states): 27 s on 16 vCPUs (AMD EPYC).", "Together these used 53 vCPU-minutes."]}}